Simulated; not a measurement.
{"material": "amorphous Hf₆₇Al₂₃La₅Si₅ oxide", "family": "amorphous high-κ oxides", "design": {"base": "Hf", "second": "Al", "second_percent": 23, "third": "Si", "third_percent": 5, "fourth": "La", "fourth_percent": 5, "nitrogen": 0}, "nominal_atomic_percent": {"Al": 8.04, "Hf": 23.43, "La": 1.75, "O": 65.03, "Si": 1.75}, "method": "One cell of this glass, which learned potentials quenched from the melt and DFT then relaxed. One cell's values scatter about the glass's. Springs kept the hot anions from pairing. So fast a quench leaves more disorder than a real glass has, and the composition may really crystallise or unmix. VASP then calculated the cells in r²SCAN+rVV10 at one k-point, without spin. A cell counts as relaxed if no force is over 0.15 eV/Å. A learned potential proposes how the ions follow a strain or a field, and directions in which it slides are pinned. That can leave one cell's modulus a fifth too high. The moduli are Voigt's averages, an upper bound. Neighbours are counted within 1.32 times the cation's usual distance to its three nearest anions, and their means are over the cations. The mean bond length averages each kind of bond's median. The formation energy is from the elements' crystals and molecules, whose runs had their own cutoff and k-meshes, with no correction. The electrons' responses are plain r²SCAN's. The spectrum is of independent electrons on a finer mesh, with the empty bands raised by HSE06's shift. Tauc's line is fitted where α is 30,000 to 200,000 per cm, and no gap is given where it ends well below the cells' lowest transitions. The index is at 633 nm, from ε∞ in a finite field, with that spectrum's dispersion.", "check_against_measurements": {"summary": "Against measurements on dense films and bulk glasses of oxides and oxynitrides, this method's mean error, and its root-mean-square error in a change, were: density 1% low and 5% (45 cases); Young's modulus 18% low and 21% (29 cases); index 1% high and 3% (34 cases); dielectric constant κ 3% low and 37% (76 cases); Tauc gap 13% low and 23% (31 cases, and 1 with no value). Over amorphous materials of all sorts, they were 1% high and 2% for 50 bond lengths, and 1% high and 13% for 53 coordination numbers. No formation energy or thermal conductivity was compared.", "properties": {"density": {"bar": "met", "least_change_taken_as_resolved": "12%"}, "Young's modulus": {"bar": "missed, with an error in a change of 21% (23% among films), against a bar of 11% and 64% for predicting no change", "least_change_taken_as_resolved": "26%"}, "refractive index": {"bar": "missed, with an error in a change of 4.1% among films, against a bar of 3.5% and 19% for predicting no change", "least_change_taken_as_resolved": "7%"}, "dielectric constant κ": {"bar": "missed, with an error in a change of 37% (45% among films), against a bar of 15% and 90% for predicting no change", "least_change_taken_as_resolved": "57%"}, "Tauc gap": {"bar": "missed, with an error in a change of 23%, against a bar of 9% and 39% for predicting no change", "least_change_taken_as_resolved": "26%"}, "mean bond length": {"bar": "missed, with an error in a change of 2.7% among films, against a bar of 2% and 22% for predicting no change", "least_change_taken_as_resolved": "4%"}, "mean coordination number": {"bar": "missed, with an error in a change of 13% (15% among films), against a bar of 10% and 69% for predicting no change", "least_change_taken_as_resolved": "17%"}}}, "atoms_in_the_cell": {"Al": 8, "Hf": 23, "La": 2, "O": 65, "Si": 2}, "density_g_per_cm3": 7.699, "youngs_modulus_gpa": 121.167, "mean_coordination": 5.886, "mean_bond_length_angstrom": 2.057, "formation_energy_ev_per_atom": -3.574, "static_dielectric_constant": 15.834, "refractive_index": 1.979, "tauc_gap_ev": 5.582, "bulk_modulus_gpa": 115.765, "shear_modulus_gpa": 45.704, "electronic_dielectric_constant": 3.815, "hse06_gap_between_levels_at_gamma_ev": 5.5, "failures": [], "structure_from_the_learned_potential": {"cubic_cell_side_angstrom": 10.705, "positions_angstrom": {"Al": [[1.024, 0.387, 4.009], [5.932, 1.405, 10.202], [6.609, 0.519, 7.234], [2.748, 2.403, 9.483], [1.203, 8.834, 2.64], [7.276, 7.086, 6.722], [9.071, 1.212, 10.55], [6.738, 3.793, 7.146]], "Hf": [[2.166, 4.862, 7.281], [0.796, 4.056, 1.087], [3.355, 6.042, 2.304], [8.88, 2.048, 2.78], [6.596, 7.404, 10.113], [4.201, 7.249, 7.874], [3.254, 1.477, 5.708], [4.75, 4.466, 10.112], [9.204, 8.945, 8.62], [9.241, 7.298, 1.252], [4.351, 9.211, 0.859], [1.641, 9.346, 6.32], [4.792, 9.058, 4.747], [1.37, 7.036, 10.403], [7.028, 9.908, 2.283], [8.645, 5.74, 4.497], [0.982, 3.618, 4.349], [6.608, 5.05, 2.157], [3.765, 10.344, 8.608], [5.208, 5.635, 5.045], [6.23, 2.128, 4.74], [7.973, 3.886, 10.0], [0.295, 0.835, 7.871]], "La": [[3.421, 1.419, 1.972], [8.888, 9.685, 5.026]], "O": [[7.411, 3.449, 3.47], [7.654, 7.528, 8.344], [7.172, 2.108, 6.615], [8.571, 5.703, 2.398], [1.693, 10.499, 2.393], [9.751, 0.107, 9.393], [1.243, 0.687, 5.968], [7.096, 5.363, 6.271], [8.649, 8.696, 2.56], [1.783, 10.042, 8.253], [1.296, 7.438, 6.066], [1.128, 2.136, 8.956], [10.342, 9.591, 6.991], [0.518, 9.346, 4.295], [3.683, 8.995, 6.966], [3.181, 4.039, 8.843], [4.841, 8.592, 9.492], [5.703, 0.43, 8.734], [4.402, 2.377, 10.363], [4.61, 9.811, 2.758], [3.839, 5.778, 6.583], [4.738, 4.75, 3.215], [5.385, 6.11, 9.021], [10.066, 1.082, 3.988], [10.683, 7.818, 9.212], [7.612, 1.839, 9.819], [1.948, 1.931, 3.883], [8.631, 0.596, 1.414], [2.46, 6.672, 8.661], [2.473, 5.346, 0.489], [9.741, 4.212, 5.457], [7.415, 0.839, 3.659], [8.347, 8.474, 10.529], [0.355, 8.151, 1.259], [8.469, 4.128, 7.999], [2.178, 3.185, 6.126], [2.017, 2.631, 0.52], [6.175, 3.762, 8.831], [1.947, 4.523, 2.763], [6.661, 9.195, 4.168], [9.894, 2.222, 7.026], [4.276, 7.211, 4.0], [7.813, 9.981, 7.2], [5.844, 0.314, 0.884], [10.388, 3.452, 2.75], [1.731, 5.309, 5.129], [10.607, 5.745, 0.351], [9.571, 2.93, 0.296], [0.247, 4.717, 7.73], [3.43, 1.441, 7.802], [7.676, 5.818, 0.096], [5.66, 7.57, 6.249], [2.946, 7.819, 1.031], [10.402, 6.491, 3.969], [3.326, 10.606, 10.537], [6.161, 8.312, 1.184], [6.755, 6.191, 3.884], [5.363, 0.411, 5.899], [6.445, 3.597, 0.696], [8.614, 7.386, 5.667], [5.064, 5.862, 0.963], [5.386, 3.673, 5.845], [4.437, 1.925, 4.028], [1.926, 7.328, 3.335], [3.02, 10.216, 4.908]], "Si": [[9.798, 3.807, 7.081], [1.123, 6.734, 4.641]]}}, "structure_relaxed_by_dft": {"cubic_cell_side_angstrom": 10.71, "positions_angstrom": {"Al": [[1.045, 0.381, 4.033], [5.93, 1.403, 10.212], [6.614, 0.514, 7.233], [2.753, 2.4, 9.473], [1.214, 8.836, 2.64], [7.282, 7.083, 6.714], [9.076, 1.219, 10.551], [6.729, 3.79, 7.154]], "Hf": [[2.164, 4.877, 7.285], [0.793, 4.058, 1.086], [3.355, 6.046, 2.317], [8.893, 2.049, 2.784], [6.595, 7.416, 10.105], [4.205, 7.255, 7.873], [3.263, 1.495, 5.711], [4.73, 4.483, 10.122], [9.204, 8.945, 8.62], [9.242, 7.314, 1.229], [4.361, 9.21, 0.867], [1.652, 9.341, 6.333], [4.797, 9.074, 4.749], [1.373, 7.037, 10.419], [7.042, 9.909, 2.279], [8.638, 5.721, 4.478], [0.987, 3.622, 4.348], [6.594, 5.078, 2.153], [3.773, 10.338, 8.623], [5.202, 5.634, 5.053], [6.247, 2.134, 4.739], [7.963, 3.9, 10.003], [0.298, 0.832, 7.881]], "La": [[3.413, 1.421, 1.973], [8.903, 9.678, 5.022]], "O": [[7.43, 3.468, 3.493], [7.657, 7.521, 8.339], [7.17, 2.106, 6.621], [8.554, 5.734, 2.387], [1.707, 10.502, 2.408], [9.736, 0.109, 9.384], [1.242, 0.679, 5.973], [7.085, 5.358, 6.269], [8.666, 8.71, 2.555], [1.796, 10.058, 8.258], [1.298, 7.428, 6.075], [1.126, 2.149, 8.959], [10.362, 9.579, 7.003], [0.536, 9.337, 4.303], [3.692, 9.008, 6.973], [3.178, 4.039, 8.842], [4.841, 8.599, 9.495], [5.706, 0.438, 8.734], [4.409, 2.382, 10.361], [4.605, 9.805, 2.765], [3.844, 5.778, 6.591], [4.732, 4.756, 3.216], [5.377, 6.113, 9.03], [10.088, 1.069, 3.971], [10.677, 7.817, 9.245], [7.606, 1.852, 9.843], [1.959, 1.932, 3.901], [8.629, 0.603, 1.411], [2.464, 6.679, 8.666], [2.473, 5.346, 0.48], [9.749, 4.21, 5.459], [7.435, 0.842, 3.667], [8.336, 8.505, 10.525], [0.361, 8.155, 1.264], [8.464, 4.12, 7.995], [2.179, 3.189, 6.133], [2.019, 2.634, 0.516], [6.174, 3.779, 8.841], [1.953, 4.519, 2.76], [6.666, 9.202, 4.161], [9.902, 2.215, 7.022], [4.266, 7.212, 4.009], [7.812, 9.972, 7.196], [5.842, 0.304, 0.887], [10.391, 3.461, 2.754], [1.747, 5.308, 5.127], [10.608, 5.752, 0.363], [9.577, 2.939, 0.286], [0.245, 4.718, 7.731], [3.434, 1.438, 7.812], [7.671, 5.833, 0.09], [5.662, 7.57, 6.248], [2.947, 7.822, 1.035], [10.407, 6.465, 3.965], [3.335, 10.61, 10.551], [6.176, 8.313, 1.183], [6.746, 6.201, 3.887], [5.373, 0.402, 5.898], [6.435, 3.622, 0.698], [8.616, 7.376, 5.653], [5.05, 5.881, 0.966], [5.373, 3.662, 5.856], [4.459, 1.915, 4.022], [1.924, 7.325, 3.335], [3.02, 10.231, 4.913]], "Si": [[9.799, 3.804, 7.083], [1.121, 6.729, 4.642]]}}, "run_times": ["melt and quench on the learned potential PET-MAD-S 1.6 (with VASP's single points, to correct its pressure), 6 runs (100 to 103 atoms): 6,506 to 8,833 s each on 4 vCPUs (AMD EPYC).", "r²SCAN+rVV10 relaxation in VASP, 6 runs (100 to 103 atoms): 323 to 444 s each on 16 vCPUs (AMD EPYC, Intel Xeon).", "r²SCAN response to a field in VASP, 4 runs (100 to 103 atoms): 1,089 to 2,849 s each on 16 vCPUs (AMD EPYC, Intel Xeon).", "r²SCAN+rVV10 force constants in VASP, 4 runs (100 to 103 atoms): 599 to 910 s each on 16 vCPUs (AMD EPYC).", "r²SCAN+rVV10 elastic constants in VASP, 6 runs (100 to 103 atoms): 1,225 to 1,561 s each on 16 vCPUs (AMD EPYC, Intel Xeon).", "HSE06 levels in VASP, 4 runs (100 to 103 atoms): 173 to 785 s each on 16 vCPUs (AMD EPYC, Intel Xeon).", "r²SCAN optical spectrum in VASP, 4 runs (100 to 103 atoms): 504 to 1,201 s each on 16 vCPUs (AMD EPYC, Intel Xeon)."]}